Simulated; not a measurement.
{"formula": "La3RhSn2", "space_group": "Pnma", "property": "band gap", "method": {"name": "HSE06, without phonons or spin–orbit coupling, but for the values that name the coupling", "program": "dft", "known_error": "In our tests HSE06 closed several narrow gaps, of up to 0.3 eV, and an optical one of 0.75 eV. A zero can also be false where the real crystal has a lower symmetry."}, "caution": "The crystal's structure or ground state is in some doubt; see the notes after the results.", "values": {"band_gap_eV": 0.0, "band_gap_with_spin_orbit_eV": 0.0}, "structure": {"cell": {"a": 12.971, "b": 4.693, "c": 11.86}, "sites": [["La", "4c", 0.0567, 0.25, 0.1256], ["La", "4c", 0.2385, 0.25, 0.7956], ["La", "4c", 0.3823, 0.25, 0.0477], ["Rh", "4c", 0.1209, 0.25, 0.3567], ["Sn", "4c", 0.3005, 0.25, 0.4953], ["Sn", "4c", 0.4949, 0.25, 0.8056]], "relaxed_in": "r²SCAN", "starting_structure": "a calculated one from the Alexandria database"}, "ground_state": {"method": "r²SCAN", "program": "dft", "energy_above_hull_meV_per_atom": 0, "band_gap_eV": 0.0, "band_gap_with_spin_orbit_eV": 0.0, "magnetic_order": "none"}, "notes_on_the_results": {"notes": ["The valence and conduction bands overlap, by at least 0.09 eV.", "When HSE06 is made self-consistent with spin–orbit coupling, any gap is still under 0.05 eV.", "The remaining notes are on the crystal's structure and ground state.", "The ground state's bands, in r²SCAN, touch or overlap only slightly, and that functional can close a real gap."]}, "run_times": {"this_property": ["HSE06 single point with band energies (24 atoms, 20 k-points, bands at 11 k-points): 92 s on 32 vCPUs (Intel Xeon).", "HSE06+SOC single point with band energies (24 atoms, 20 k-points, bands at 2 k-points): 7.9 min on 16 vCPUs (AMD EPYC).", "Together these used 2.9 vCPU-hours."]}}